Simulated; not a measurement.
{"material": "amorphous SiO₂/largely crystalline HfO₂ with an oxide layer of 75% Al and 25% Lu", "family": "dipole layers between amorphous silica and largely crystalline hafnia", "design": {"dopant": "Al", "codopant": "Lu", "share": 25}, "added_cations_1e14_per_cm2": {"Al": 5.44, "Lu": 1.81}, "method": "Learned potentials made this structure. NEP89 quenched the two films, and PET-MAD relaxed them, and then, with every mass set to 25 u, melted the middle of the stack at 5000 K, held it at 3200 K for 4.5 ps, cooled it to 1400 K in 9 ps and then to 100 K, and relaxed it. r²SCAN at 500 eV (PAW, Γ point, dipole correction) then relaxed it for up to 12 steps, towards 0.12 eV/Å. Atoms tagged 0 stayed where the potentials put them, and those tagged 2 moved as one body. The undoped stacks' and crystalline oxides' values were calculated beforehand in the DFT code, with the same PAW files. A threshold shift is the vacuum step of a blank, which is the same stack with a layer of HfO₂, less this stack's.", "check_against_measurements": "This method missed its check: for six elements, differences between mean shifts were 0.32 V off, where 0.25 was allowed and predicting no change gives 0.44. That supports a large change's direction, and not its size. The other quantities are unchecked. Measured with Al alone, in other stacks: +40 mV for each 10¹⁴/cm² (Suarez-Segovia et al., IEEE Electron Device Letters), and +0.12 V for 0.56 nm of its oxide (Zheng et al., IEEE Transactions on Electron Devices, 2022). No measured shift was compared for Lu.", "limits": "There is no silicon channel, gate metal or fixed charge, and the layer was put at the interface by hand. The potentials have no explicit long-range electrostatics. PET-MAD's energies favour large dipoles more than r²SCAN's do, so it probably exaggerates differences between layers. The slab's free faces can set its gap. The melt's height is fixed by an assumed volume for each oxide, which the added thickness mostly repeats.", "note": "This is one small glass. Its step scatters from glass to glass by 0.6 to 1.2 V, depending on the layer, so only the mean of many is a prediction. A state's shares are as the DFT code divides it among the atoms, and another division would give other shares.", "zero_of_the_shifts": "The blank only adds HfO₂ to HfO₂, which should shift nothing, yet its vacuum step lies 0.26 ± 0.05 V from that of the stack with no layer, for an unknown cause. So the zero of these shifts is unsure by about that much, and those from the blank were mostly more negative than the measured ones. This layer's mean shift is negative from the blank and positive from the stack with no layer, so the calculation doesn't show which way it moves a threshold.", "threshold_shift_of_all_cells_V": {"mean": -0.041, "standard_error": 0.077, "cells": 127, "mean_from_the_stack_with_no_layer": 0.223}, "r2SCAN": {"vacuum_step_hafnia_less_silica_eV": -1.536, "slab_gap_eV": 4.267, "highest_filled_state_shares": {"O": 0.88, "Si": 0.0, "Hf": 0.02, "Al": 0.02, "Lu": 0.07}, "lowest_empty_state_shares": {"O": 0.41, "Si": 0.0, "Hf": 0.58, "Al": 0.01, "Lu": 0.0}, "threshold_shift_V": -0.85, "largest_force_left_eV_per_angstrom": 0.51, "dopants": {"Al": {"effective_coordination_number": 4.18, "oxygen_bond_angstrom": 1.8, "share_of_its_oxygens_on_Si": 0.18, "share_of_its_oxygens_on_Hf": 0.77}, "Lu": {"effective_coordination_number": 5.06, "oxygen_bond_angstrom": 2.206, "share_of_its_oxygens_on_Si": 0.2, "share_of_its_oxygens_on_Hf": 0.7}}, "Si_O_Si_bridges": 43, "oxygens_on_one_Si": 10, "O_O_bonds": 0}, "structure_from_the_learned_potentials": {"cell_angstrom": [10.5, 10.5, 29.0], "elements": "O Si Si Si O O O Si O O O Si Si O Si O Si Si Si O Si O O Si O O O Si Si O O O O O Si O O Si O O Si O O O O Si O O Si O O O O Si O Si O O O Si Si O O Si O O O O O O O O Hf O O Hf O O O O Hf O O Hf Hf O Hf O O O Hf O Hf O O O O O Hf O Hf O O O Hf O O Hf O O Hf Hf O O Hf O O O O Hf Hf O O O O Hf O Hf O O Hf O O O Hf O O O Hf O Hf O O Hf O O Al O Al Al Al O O O O Al O Al O O O Lu O Lu", "tags": "11100011111001000110111001011001110001011000001100101011000001110010000121212211121221122211111221212111221211112122221122111122221211222222112111111111111111111111", "positions_angstrom": [[3.192, 1.904, 12.059], [4.343, 2.309, 11.021], [6.48, 7.327, 9.352], [1.159, 3.825, 6.143], [6.919, 7.622, 6.158], [6.469, 1.469, 6.38], [9.715, 4.679, 10.174], [6.999, 3.016, 12.11], [10.092, 9.166, 12.498], [7.976, 10.086, 11.141], [3.794, 9.378, 11.447], [8.874, 3.632, 6.468], [10.361, 4.846, 8.643], [4.979, 0.912, 10.38], [3.841, 4.795, 5.946], [1.033, 4.197, 7.729], [7.846, 0.888, 7.057], [8.264, 0.852, 10.178], [4.591, 9.816, 10.134], [4.77, 3.497, 5.547], [8.557, 5.474, 11.083], [9.867, 1.01, 10.079], [2.033, 8.55, 13.028], [8.081, 8.376, 7.042], [1.217, 0.791, 8.379], [7.807, 4.388, 12.018], [1.856, 8.238, 7.56], [6.866, 10.258, 16.43], [0.491, 10.484, 9.558], [8.982, 2.022, 6.761], [10.392, 9.069, 9.012], [5.475, 3.198, 11.701], [4.62, 7.89, 13.51], [9.183, 6.448, 12.22], [2.26, 1.358, 7.277], [3.602, 4.779, 7.546], [3.718, 9.927, 8.77], [8.584, 9.82, 12.632], [2.317, 4.683, 5.354], [7.678, 2.107, 10.968], [2.845, 1.253, 13.521], [7.567, 8.204, 8.602], [1.594, 2.268, 6.128], [10.159, 4.002, 5.516], [4.715, 6.122, 5.625], [6.066, 3.047, 6.431], [3.795, 10.434, 13.802], [5.599, 8.524, 10.037], [0.318, 7.854, 8.036], [0.245, 6.421, 8.809], [1.401, 10.111, 10.841], [8.157, 9.908, 6.501], [6.952, 6.253, 14.417], [4.162, 3.597, 8.488], [6.792, 2.568, 13.649], [3.659, 9.03, 12.996], [7.372, 3.883, 5.906], [3.384, 2.216, 8.089], [7.768, 0.681, 8.643], [3.17, 9.232, 7.394], [5.41, 7.195, 6.635], [3.824, 3.544, 10.045], [7.319, 6.258, 10.263], [1.063, 9.768, 12.389], [5.585, 6.609, 8.15], [2.811, 0.039, 6.5], [1.345, 0.581, 13.307], [9.612, 7.793, 6.915], [8.996, 4.578, 7.791], [4.389, 8.449, 6.703], [5.712, 3.369, 8.002], [7.668, 8.723, 13.316], [4.306, 10.46, 23.217], [10.21, 6.982, 18.128], [5.778, 10.461, 21.832], [3.083, 3.163, 19.4], [3.013, 8.718, 23.589], [8.298, 6.96, 21.638], [9.63, 8.715, 19.85], [2.132, 7.355, 18.536], [0.781, 5.177, 18.393], [8.301, 3.46, 21.639], [2.955, 2.317, 14.675], [4.306, 3.461, 23.22], [6.89, 5.214, 22.124], [1.721, 9.123, 20.102], [9.525, 8.162, 16.554], [5.773, 6.962, 21.83], [0.207, 1.71, 23.64], [0.206, 8.712, 23.643], [6.654, 3.198, 15.468], [7.143, 3.281, 17.719], [8.456, 3.604, 19.355], [7.337, 5.202, 19.885], [4.366, 7.377, 16.795], [3.052, 10.462, 21.632], [5.454, 8.71, 23.645], [9.682, 4.114, 17.613], [9.558, 3.46, 23.22], [1.516, 3.157, 18.064], [1.639, 5.215, 22.118], [0.125, 1.709, 16.087], [2.511, 0.265, 17.799], [1.838, 1.624, 19.978], [1.643, 1.713, 22.117], [0.522, 6.964, 21.827], [3.062, 6.156, 14.948], [6.893, 1.711, 22.125], [4.303, 3.111, 17.754], [7.178, 1.808, 19.947], [0.788, 1.192, 17.958], [8.595, 6.881, 19.575], [5.778, 3.462, 21.833], [9.864, 5.144, 19.903], [1.642, 8.713, 22.116], [0.527, 10.463, 21.827], [0.204, 5.212, 23.643], [5.451, 5.212, 23.646], [7.096, 8.534, 19.979], [5.862, 1.878, 18.313], [9.556, 6.962, 23.22], [8.304, 10.455, 21.64], [4.437, 8.887, 19.35], [2.451, 5.317, 17.3], [7.832, 7.503, 17.714], [8.404, 10.329, 19.588], [3.05, 3.463, 21.636], [9.56, 10.459, 23.219], [8.264, 5.214, 23.594], [8.267, 1.713, 23.595], [3.247, 10.392, 19.585], [3.01, 5.217, 23.589], [2.255, 5.124, 19.948], [0.009, 9.641, 17.66], [6.891, 8.712, 22.123], [3.046, 6.971, 21.634], [0.525, 3.464, 21.828], [3.014, 1.714, 23.588], [4.303, 6.963, 23.218], [5.454, 1.711, 23.646], [5.734, 7.872, 18.291], [8.658, 2.889, 15.313], [8.264, 8.711, 23.596], [5.156, 6.747, 15.008], [9.478, 7.258, 14.818], [9.569, 1.415, 19.081], [8.207, 7.093, 13.576], [6.174, 1.27, 16.169], [0.688, 8.451, 18.877], [3.301, 6.726, 19.765], [10.156, 3.506, 16.009], [4.88, 6.332, 19.179], [6.14, 8.888, 16.155], [8.865, 0.669, 13.481], [6.869, 10.44, 18.107], [2.637, 6.978, 16.75], [8.458, 10.253, 15.995], [9.22, 1.163, 15.079], [0.723, 4.6, 15.198], [4.451, 1.583, 19.75], [1.124, 7.678, 16.056], [0.989, 6.538, 14.299], [5.233, 4.597, 15.437], [3.16, 4.028, 15.824]]}, "structure_after_r2SCAN": {"cell_angstrom": [10.5, 10.5, 29.0], "elements": "O Si Si Si O O O Si O O O Si Si O Si O Si Si Si O Si O O Si O O O Si Si O O O O O Si O O Si O O Si O O O O Si O O Si O O O O Si O Si O O O Si Si O O Si O O O O O O O O Hf O O Hf O O O O Hf O O Hf Hf O Hf O O O Hf O Hf O O O O O Hf O Hf O O O Hf O O Hf O O Hf Hf O O Hf O O O O Hf Hf O O O O Hf O Hf O O Hf O O O Hf O O O Hf O Hf O O Hf O O Al O Al Al Al O O O O Al O Al O O O Lu O Lu", "tags": "11100011111001000110111001011001110001011000001100101011000001110010000121212211121221122211111221212111221211112122221122111122221211222222112111111111111111111111", "positions_angstrom": [[3.112, 1.824, 12.011], [4.333, 2.258, 11.048], [6.487, 7.32, 9.345], [1.159, 3.825, 6.143], [6.919, 7.622, 6.158], [6.469, 1.469, 6.38], [9.728, 4.642, 10.162], [6.994, 2.945, 12.112], [10.153, 9.047, 12.396], [7.985, 9.992, 11.082], [3.832, 9.354, 11.451], [8.874, 3.632, 6.468], [10.361, 4.846, 8.643], [4.986, 0.891, 10.381], [3.841, 4.795, 5.946], [1.033, 4.197, 7.729], [7.846, 0.888, 7.057], [8.26, 0.804, 10.175], [4.6, 9.799, 10.126], [4.77, 3.497, 5.547], [8.549, 5.428, 11.056], [9.867, 0.983, 10.111], [2.103, 8.484, 12.998], [8.081, 8.376, 7.042], [1.217, 0.791, 8.379], [7.738, 4.341, 11.921], [1.856, 8.238, 7.56], [7.526, 10.351, 16.278], [0.499, 10.48, 9.562], [8.982, 2.022, 6.761], [10.392, 9.069, 9.012], [5.41, 3.069, 11.892], [4.723, 7.862, 13.502], [9.24, 6.352, 12.186], [2.26, 1.358, 7.277], [3.602, 4.779, 7.546], [3.718, 9.927, 8.77], [8.654, 9.736, 12.548], [2.317, 4.683, 5.354], [7.592, 2.04, 10.923], [2.816, 1.208, 13.502], [7.567, 8.204, 8.602], [1.594, 2.268, 6.128], [10.159, 4.002, 5.516], [4.715, 6.122, 5.625], [6.066, 3.047, 6.431], [3.773, 10.401, 13.802], [5.6, 8.511, 10.02], [0.318, 7.854, 8.036], [0.245, 6.421, 8.809], [1.449, 10.102, 10.824], [8.157, 9.908, 6.501], [7.238, 6.094, 14.438], [4.162, 3.597, 8.488], [6.993, 2.508, 13.653], [3.737, 8.984, 12.996], [7.372, 3.883, 5.906], [3.384, 2.216, 8.089], [7.768, 0.681, 8.643], [3.17, 9.232, 7.394], [5.41, 7.195, 6.635], [3.901, 3.524, 10.065], [7.332, 6.254, 10.247], [1.109, 9.678, 12.348], [5.585, 6.609, 8.15], [2.811, 0.039, 6.5], [1.298, 0.491, 13.338], [9.612, 7.793, 6.915], [8.996, 4.578, 7.791], [4.389, 8.449, 6.703], [5.712, 3.369, 8.002], [7.797, 8.637, 13.309], [4.775, 10.465, 23.134], [10.699, 6.984, 18.022], [6.247, 10.466, 21.749], [3.526, 3.219, 19.316], [3.482, 8.723, 23.506], [8.767, 6.964, 21.555], [10.201, 8.56, 19.928], [2.664, 7.604, 18.316], [1.093, 5.083, 18.182], [8.77, 3.465, 21.556], [2.894, 2.314, 14.616], [4.775, 3.466, 23.137], [7.359, 5.218, 22.041], [2.318, 9.035, 20.042], [9.947, 8.2, 16.465], [6.242, 6.967, 21.747], [0.676, 1.715, 23.557], [0.675, 8.717, 23.56], [7.015, 3.181, 15.462], [7.473, 3.165, 17.663], [8.773, 3.514, 19.277], [7.732, 5.212, 19.814], [4.865, 7.355, 16.573], [3.522, 10.467, 21.549], [5.923, 8.714, 23.562], [9.994, 3.923, 17.571], [10.027, 3.465, 23.138], [1.988, 3.16, 17.875], [2.108, 5.22, 22.035], [0.466, 1.692, 15.976], [2.705, 0.179, 17.763], [2.295, 1.653, 19.858], [2.112, 1.718, 22.034], [0.991, 6.969, 21.744], [3.299, 6.022, 14.892], [7.362, 1.716, 22.042], [4.688, 2.974, 17.678], [7.557, 1.807, 19.893], [1.107, 1.274, 17.885], [9.043, 6.833, 19.497], [6.247, 3.467, 21.75], [10.276, 5.12, 19.738], [2.111, 8.718, 22.033], [0.996, 10.467, 21.744], [0.674, 5.217, 23.56], [5.92, 5.217, 23.563], [7.585, 8.664, 19.853], [6.246, 1.628, 18.324], [10.025, 6.966, 23.137], [8.773, 10.46, 21.557], [5.377, 10.035, 18.539], [2.914, 5.404, 17.339], [8.318, 7.558, 17.649], [9.095, 10.232, 19.496], [3.52, 3.468, 21.553], [10.03, 10.464, 23.136], [8.733, 5.218, 23.511], [8.736, 1.718, 23.512], [3.671, 10.502, 19.453], [3.48, 5.222, 23.506], [2.623, 5.203, 19.835], [0.201, 9.731, 17.824], [7.36, 8.716, 22.04], [3.515, 6.976, 21.551], [0.994, 3.468, 21.745], [3.483, 1.719, 23.506], [4.772, 6.968, 23.135], [5.924, 1.716, 23.563], [6.27, 8.282, 18.079], [9.035, 2.857, 15.065], [8.733, 8.716, 23.513], [5.361, 6.518, 14.846], [9.76, 7.214, 14.779], [10.047, 1.535, 19.168], [8.422, 7.037, 13.598], [6.66, 1.24, 16.065], [1.162, 8.482, 18.806], [3.578, 6.794, 19.644], [10.42, 3.431, 15.941], [5.219, 7.074, 19.211], [6.699, 9.022, 16.126], [8.991, 0.649, 13.257], [7.858, 10.582, 17.891], [3.079, 7.028, 16.652], [9.052, 10.197, 15.67], [9.705, 1.146, 14.751], [0.978, 4.712, 15.467], [4.838, 1.72, 19.814], [1.506, 7.756, 15.947], [1.286, 6.519, 14.27], [5.434, 4.416, 15.332], [3.407, 3.897, 15.909]]}, "run_times": ["melt and quench of 2 cells with the learned potential PET-MAD, 64 runs (164 atoms): 2,126 to 6,002 s each on 4 vCPUs (AMD EPYC, Intel Xeon).", "r²SCAN relaxation, 128 runs (164 atoms): 113 to 1,000 s each on 16 vCPUs (AMD EPYC, Intel Xeon).", "HSE06 single point, 4 runs (164 atoms): 379 to 558 s each on 16 vCPUs (AMD EPYC)."]}